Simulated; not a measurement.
{"formula": "LiMo2SbO8", "space_group": "C2/c", "property": "electronic permittivity and Born charges", "method": {"name": "HSE06 perturbation theory, with the ions held, on the structure from r²SCAN", "program": "dft", "known_error": "In our tests of HSE06 on 19 crystals without moments, the electronic permittivity was typically 2% from the measured one, and at worst 35% too low."}, "notes": ["The indices and the reflectance, at normal incidence, hold well below the gap and above the vibrations, and the polarisability is by Clausius and Mossotti's relation. A single permittivity is a mean over directions, and the single index and the reflectance follow from the mean electronic permittivity. The principal indices are listed lowest first, and the birefringence is their spread.", "Tensors have x along a and y in the plane of a and b, and a Born tensor is that of the atom at its site's listed position, with a row for each direction of the field. An element's sites are numbered in the structure's order.", "The structure's stability wasn't tested in HSE06.", "The values leave out spin–orbit coupling.", "The remaining notes are on the crystal's structure and ground state.", "The gap in r²SCAN is typically 20 to 30% too narrow, by our tests."], "values": {"electronic_permittivity": 4.65, "refractive_index": 2.16, "principal_refractive_indices": [2.068, 2.187, 2.214], "birefringence": 0.145, "reflectance_below_the_gap": 0.134, "electronic_polarisability_Å3_per_formula_unit": 19.2, "electronic_permittivity_tensor": [[4.43, 0, -0.23], [0, 4.9, 0], [-0.23, 0, 4.63]], "born_charges_e": [{"site": "Li", "mean": 1.47, "tensor": [[2.02, 0.6, -0.08], [-0.35, 1.3, 0.3], [0.19, -0.09, 1.09]]}, {"site": "Mo", "mean": 6.2, "tensor": [[5.49, -0.7, -0.76], [0.99, 7.43, -0.54], [-0.52, 0.34, 5.69]]}, {"site": "Sb", "mean": 3.8, "tensor": [[3.25, 0, 0.1], [0, 3.28, 0], [-0.17, 0, 4.87]]}, {"site": "O1", "mean": -2.47, "tensor": [[-2.64, 1.22, -0.53], [1.04, -1.96, -0.08], [-0.49, -0.72, -2.81]]}, {"site": "O2", "mean": -2.35, "tensor": [[-1.55, -0.89, 0.84], [-1.12, -3.0, 1.81], [0.83, 1.46, -2.5]]}, {"site": "O3", "mean": -2.3, "tensor": [[-1.05, -0.06, 0.2], [0.12, -3.43, 1.79], [0.05, 1.68, -2.41]]}, {"site": "O4", "mean": -1.72, "tensor": [[-2.88, 0.99, 0.23], [0.76, -1.32, -0.01], [0.13, -0.07, -0.95]]}]}, "structure": {"cell": {"a": 21.672, "b": 4.943, "c": 5.56, "beta": 100.37}, "sites": [["Li", "4c", 0.25, 0.25, 0], ["Mo", "8f", 0.1387, 0.2481, 0.2825], ["Sb", "4e", 0, 0.69, 0.25], ["O", "8f", 0.0526, 0.4097, 0.1175], ["O", "8f", 0.1048, 0.0454, 0.487], ["O", "8f", 0.1612, 0.4542, 0.9551], ["O", "8f", 0.2102, 0.0931, 0.2811]], "relaxed_in": "r²SCAN", "starting_structure": "a calculated one from the Materials Project"}, "ground_state": {"method": "r²SCAN", "program": "dft", "energy_above_hull_meV_per_atom": 6, "magnetic_order": "none"}, "run_times": {"this_property": ["HSE06 single point (24 atoms, 20 k-points): 19 s on 16 vCPUs (Intel Xeon).", "HSE06 DFPT permittivity and Born charges with their ground state (24 atoms, 20 k-points, further k-points of its own for the field's response): 99 s on 16 vCPUs (AMD EPYC).", "Together these used 31 vCPU-minutes."]}}